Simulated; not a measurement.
{"formula": "Mn2FeRuN4", "space_group": "P1", "property": "orbital make-up of the electronic states", "method": {"name": "r²SCAN, with Löwdin's projections of the states", "program": "our DFT code", "known_error": "In our tests on 61 crystals, our DFT code and VASP agreed within 0.05 eV on a centre and 1 point on a share nine times in ten, but another choice of orbitals often changes a share by 10 to 60% of itself, and typically moves a centre by 0.1 eV, or by 0.3 for an early metal's d and 0.7 for a metal's p."}, "notes": ["Our DFT code projects the states on free atoms' orbitals, made orthogonal by Löwdin's method, and our own script averages over energy, so counts and shares are approximate.", "A shell's centre is the mean energy of the middle 80% of its filled states, over all its element's atoms, and its marks are the means around their 10% and 90% points. Its count includes its share of the bonds, so a formally empty shell has one too.", "What a shell has below the lowest energy that is counted, as in the 2s bands of N, O and F, is left out, so its count can be short.", "Energies are from the Fermi level, and states are counted down to −12 eV. A shell may have gaps between its marks, so its centre is a mean and needn't be a level. Weight in a distant band can pull a mark far out, and the centre too.", "Densities of states are of both spins, and are converged to about 5%, except beside narrow peaks and in dips. Those at the Fermi level are averaged over about 0.1 eV, so beside a steep edge they take in its tail.", "The rest of the states lies in shells that aren't named, such as most elements' outer s, or in no orbital, as between the atoms. Most metals' empty p shells aren't projected on, so their neighbours' counts and shares take in part of that weight.", "The remaining notes are on the crystal's structure and ground state.", "r²SCAN can give a metal moments that are too large, or that the real one lacks, and can choose the wrong order."], "caution": "The crystal's structure or ground state is in some doubt; see the notes after the results.", "values": {"filled_shells": {"Mn 3d": {"electrons_per_atom": 5.3, "centre_eV": -3.39, "lower_mark_eV": -6.4, "upper_mark_eV": -0.9}, "Fe 3d": {"electrons_per_atom": 6.3, "centre_eV": -3.34, "lower_mark_eV": -6.4, "upper_mark_eV": -0.6}, "Ru 4d": {"electrons_per_atom": 6.4, "centre_eV": -3.75, "lower_mark_eV": -7.1, "upper_mark_eV": -0.6}, "N 2p": {"electrons_per_atom": 4.2, "centre_eV": -5.45, "lower_mark_eV": -7.1, "upper_mark_eV": -2.0}}, "states_at_the_fermi_level_per_eV_per_atom": 0.45, "mean_states_per_eV_per_atom_in_ranges_from_the_fermi_level": {"−1.5 to 0 eV": 0.55, "−0.3 to 0 eV": 0.54, "0 to 0.3 eV": 0.48, "0 to 1.5 eV": 0.61}, "shares_at_the_fermi_level_percent": {"Mn 3d": 28, "Fe 3d": 23, "N 2p": 21, "Ru 4d": 21, "the rest": 7}, "states_at_the_fermi_level_per_eV_per_atom_of_its_element": {"Mn 3d": 0.5, "Fe 3d": 0.85, "Ru 4d": 0.75, "N 2p": 0.19}}, "structure": {"cell": {"a": 4.398, "b": 4.461, "c": 5.403, "alpha": 113.95, "beta": 113.52, "gamma": 90.21}, "sites": [["Mn", "1a", 0, 0, 0], ["Mn", "1a", 0.247, 0.728, 0.505], ["Fe", "1a", 0.4506, 0.4796, 0.9968], ["Ru", "1a", 0.7138, 0.2628, 0.4958], ["N", "1a", 0.096, 0.1021, 0.7243], ["N", "1a", 0.3555, 0.8651, 0.2527], ["N", "1a", 0.6181, 0.6306, 0.7828], ["N", "1a", 0.8512, 0.3673, 0.2407]], "relaxed_in": "r²SCAN", "starting_structure": "a calculated one from the Open Quantum Materials Database"}, "ground_state": {"method": "r²SCAN", "program": "our DFT code", "energy_above_hull_meV_per_atom": 166, "magnetic_order": "antiferromagnetic"}, "notes_on_the_results": {"notes": ["Within 1.5 eV of the Fermi level the density of states, per eV and atom and averaged over about 0.1 eV, is highest (0.74) at +1.30 eV. Within 1.5 eV of the Fermi level it is lowest (0.44) at +0.05 eV.", "The remaining notes are on the crystal's structure and ground state.", "The crystal's relaxation began in space group I-4 with 8 atoms in the primitive cell, and didn't keep that symmetry.", "Against the structure on which the magnetic orders were first compared, the lowest one's relaxation strains the crystal by up to 2.1% and shifts atoms by up to 0.15 Å."]}, "run_times": {"this_property": ["Our DFT code, r²SCAN single point with density of states (16 atoms, 315 k-points, 2,142-point k-mesh for the density of states, spin-polarised): 11 min on 16 vCPUs (Intel Xeon)."]}}